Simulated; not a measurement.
{"formula": "Ti2V2Mo", "space_group": "C2/m", "property": "magnetic moments under pressure", "method": {"name": "r²SCAN, from cells of slightly less and more volume with the shape and atoms relaxed, at 0 K", "program": "dft", "known_error": "In our tests of r²SCAN on three strongly magnetic metals, the net moment's fall with pressure was within 12% of the measured one in two of them, but three times too small in YFe₂, and in 29 crystals whose d ln m/d ln V was 1 or more, another meta-GGA found no magnetic order in half, and typically differed by a factor of two in the rest."}, "caution": "The crystal's structure or ground state is in some doubt; see the notes after the results.", "values": {"log_moment_slope_with_log_volume": 17.4, "hydrostatic_bulk_modulus_GPa": 127}, "structure": {"cell": {"a": 9.842, "b": 3.11, "c": 6.919, "beta": 133.86}, "sites": [["Ti", "4i", 0.4115, 0, 0.6055], ["V", "4i", 0.2275, 0, 0.83], ["Mo", "2a", 0, 0, 0]], "relaxed_in": "r²SCAN", "starting_structure": "a calculated one from the Alexandria database"}, "ground_state": {"method": "r²SCAN", "program": "dft", "energy_above_hull_meV_per_atom": 42, "magnetic_order": "antiferromagnetic", "kind_of_order_is_decided_in_this_method": false}, "notes_on_the_results": {"notes": ["With 2% less and more volume (steps of 0.02 in ln V), and the shape and atoms relaxed, in the same magnetic order, the pressure changes by +2.60 and −2.47 GPa, which is a bulk modulus of 127 GPa. Each 1% of volume changes a by 0.37%, b by 0.35% and c by 0.32%, and the angles too.", "The integral of the spin density's size, which is 0.45 μB per atom, changes by −42.46% when squeezed and by +27.31% when stretched, so d ln m/d ln V is 17.44.", "The remaining notes are on the crystal's structure and ground state.", "The magnetic order is undecided, since the lowest states are too close to rank with confidence. DFT often gives a metal weak moments that the real one lacks, so this one's may not be real."]}, "run_times": {"this_property": ["r²SCAN relaxation in a fixed cell, 11 runs (10 atoms, 550 k-points, spin-polarised): from 29 s (2 steps) to 65 s (4 steps) on 16 vCPUs (AMD EPYC), summing to 8.9 min."]}}